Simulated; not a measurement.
{"property": "core-level binding energies and their shifts (XPS)", "surface": "bare Ru(0001)", "species": "What this step leaves on the surface.", "step": "Dissociative adsorption, on bare Ru(0001): GaMe₃ dissociates at its bond to Me", "equation": "GaMe₃ → GaMe₂* + Me*", "notation": "A star marks what is bound to the surface. Me is methyl.", "molecules": ["GaMe₃, trimethylgallium (TMGa)"], "structure_from": "r²SCAN+rVV10 in our DFT code relaxed it, after a search with a learned potential. In that functional the step's energy is -2.55 eV, where a negative one is downhill. That doesn't show that the step occurs, and the product may have lower forms.", "series": ["Core levels after a step on several surfaces: GaMe₃ dissociates at its bond to Me, changing the surface", "Core levels after a step on bare Ru(0001): MMe₃ dissociates at its bond to Me, changing the central atom M"], "slab": "The slab was cut from the bulk crystal, with 4 atomic layers. The lowest 2 are held at the bulk's places. Here its cell has 64 Ru, Ga, 3 C and 9 H in all, on 1.01 nm², which makes 0.99 of the added species per nm².", "definition": "A binding energy is the energy that takes one electron out of that atom's core shell, with the other electrons relaxed and the nuclei held, as in the main line of an X-ray photoelectron spectrum (XPS). It counts from the Fermi level. For a shift from a gas, the clean face's work function is added. A shift is this line less the other, so that a positive one is a higher binding energy. Its initial-state part is the change in the depth of the shell's Kohn–Sham level without a hole, and its final-state part is the rest, which is negative where the hole is better screened. Satellites, multiplets and vibrations are left out.", "method": "Plane-wave PAW DFT in VASP 6.6.1, in r²SCAN, RPBE and PBEsol, all on that one structure, with a cutoff of 450 eV, real-space projectors, Gaussian smearing of 0.15 eV, a shifted 3×3 mesh, and the Coulomb kernel cut off across the vacuum. The PAW files are Ru, Ga_d, C and H. Each energy is the difference of two self-consistent total energies, with and without the hole (ΔSCF). The hole is spherical and has no spin, and the rest of the core is frozen. The runs have no spin. The electron goes to the Fermi level. Our own classical correction, for a charge and its mirror image with the calculated dipole, takes out the repulsion of the hole's periodic images. Charges are Bader's, from critic2, and count the hole's own. They're only a rough guide to a shift, since a hole makes its atom's basin swell, and the border between two atoms of one element moves easily. So a species' gain of Bader electrons overstates what the hole draws from the slab, most of all where its atom is bonded to the surface. A bond here is a distance within about 0.4 Å of the sum of two covalent radii.", "scale": "The calculation gives only differences, so each functional is made to match one measured line of each element, which no shift depends on: Ga 2p3/2 at 1116.4 eV from the Fermi level in gallium (as given by the X-Ray Data Booklet); C 1s at 290.84 eV in CH4 gas (as given by Wang and Chong, 2025); Ru 3d5/2 at 280 eV from the Fermi level in ruthenium (as given by the X-Ray Data Booklet).", "known_errors": "Our lab check was on faces of metals, clean and with atoms or small molecules. r²SCAN missed 19 measured shifts of the substrate's own top atoms by 0.07 eV on average, or 20% of their mean size (RPBE by 0.06 eV and PBEsol by 0.06 eV), and by 0.1 at most, and had the right sign in 15 of the 15 of 0.2 eV or more. It missed 34 binding energies by 0.20 eV on average, or 0.05% (RPBE by 0.26 eV and PBEsol by 0.27 eV), and by 0.7 at most. In a change of those from one species or surface to another it missed by 0.29 eV, or 23% of the changes' mean size. That met our own marks. It had no case like this one, with such a species on this sort of substrate, so these values' errors may be larger. The scale of Ga is set in a metallic crystal, and carries over to other materials less well. On such scales r²SCAN's binding energies of gases were off from measurements by -0.1 to +0.1 eV for Sn, -1.2 to -0.3 eV for Ti, -1.1 to -0.3 eV for Cr, +0.3 to +0.4 eV for Fe and +0.2 to +0.9 eV for Co (at most 0.3%), and no other element was tested. A distance between such a line and another element's has that error too, and shifts between like compounds should be surer. On the molecules by which we chose the PAW files, r²SCAN's shifts differed on average from those of all-electron PySCF, whose whole core relaxes, by 0.04 eV for Ga (2%; 4 molecules; 0.29 eV in the final-state part alone), 0.05 eV for C (1%; 10 molecules; 0.03 eV in the final-state part alone) and 0.34 eV for Ru (5%; 3 molecules; 0.07 eV in the final-state part alone). In tests on Al, Cu or Ru, a line moved by 0.02 eV on average and 0.07 at most with the holes twice as far apart, at the same coverage (6 holes, in PBEsol); by 0.01 eV on average and 0.02 at most with a finer k-mesh (6 holes, in PBEsol); by 0.04 eV on average and 0.14 at most with a cutoff of 600 eV and exact projectors (6 holes, in r²SCAN). At the top of a tall species the holes' distance moved one by 0.11 eV. No thicker slab of a metal was tested. No shift of a surface species from a free molecule was checked against measurements, and such a one also has the error of the face's vacuum level. The lines are for this coverage, and include the field of the species in the other cells. In three PBEsol tests outside metals, a quarter of the coverage moved a line by 0.14 to 0.37 eV, or 14 to 27% of the species' change to the vacuum level. A line also depends on its structure: bonds 0.02 Å shorter moved one molecule's Hf 4f by 0.22 eV.", "doubts_on_the_structure": ["Each line's atom is described by its bonds in the structure that was used."], "substrate": {"about": "Its own lines are of a hole in a supercell of 96 atoms of the bulk crystal, at the slab's calculated lattice. The scales' crystals have lattices of their own, so even a pure metal's line can differ a little from the one that sets its scale.", "binding_energy_eV": {"Ru 3d5/2": {"r²SCAN": 279.99, "RPBE": 280.0, "PBEsol": 279.99}}, "clean_face's_work_function_eV": {"r²SCAN": 5.05, "RPBE": 4.87, "PBEsol": 5.17}, "work_function_with_the_species_in_r²SCAN_eV": 4.46}, "lines": [{"line": "Ga 2p3/2", "atom": "Ga1", "which_is": "Ga in C2H6Ga, bonded to 2 C, and to 3 Ru of the surface", "atoms_like_it_with_itself": 1, "bond_lengths_ang": {"C": [1.98, 1.99], "surface Ru": [2.57, 2.58, 2.95]}, "height_over_the_clean_face's_outermost_heavy_atom_ang": 2.2, "binding_energy_eV": {"r²SCAN": 1116.04, "RPBE": 1116.03, "PBEsol": 1116.0}, "shifts": [{"from": "free GaMe3's Ga bonded to 3 C", "eV": {"r²SCAN": -2.07, "RPBE": -2.11, "PBEsol": -1.89}, "initial-state_part_in_r²SCAN_eV": 1.12, "final-state_part_in_r²SCAN_eV": -3.19}], "in_r²SCAN": {"bader_charge_without_and_with_the_hole_e": [0.82, 0.79], "species'_gain_of_bader_electrons_with_the_hole": 0.95, "correction_for_the_hole's_images_already_included_eV": -0.01}}, {"line": "C 1s", "atom": "C2", "which_is": "C in CH3, bonded to 3 H, and to 3 Ru of the surface", "atoms_like_it_with_itself": 1, "bond_lengths_ang": {"H": [1.11, 1.12, 1.12], "surface Ru": [2.28, 2.28, 2.3]}, "height_over_the_clean_face's_outermost_heavy_atom_ang": 1.7, "binding_energy_eV": {"r²SCAN": 284.12, "RPBE": 284.19, "PBEsol": 284.25}, "shifts": [{"from": "free GaMe3's C bonded to 3 H and Ga", "eV": {"r²SCAN": -0.41, "RPBE": -0.5, "PBEsol": -0.25}, "initial-state_part_in_r²SCAN_eV": 2.67, "final-state_part_in_r²SCAN_eV": -3.08}], "in_r²SCAN": {"bader_charge_without_and_with_the_hole_e": [-0.44, -1.2], "species'_gain_of_bader_electrons_with_the_hole": 0.71, "correction_for_the_hole's_images_already_included_eV": 0.0}}, {"line": "C 1s", "atom": "C3", "which_is": "C in C2H6Ga, bonded to 3 H and Ga", "atoms_like_it_with_itself": 2, "bond_lengths_ang": {"H": [1.09, 1.09, 1.09], "Ga": [1.98]}, "height_over_the_clean_face's_outermost_heavy_atom_ang": 3.4, "binding_energy_eV": {"r²SCAN": 283.04, "RPBE": 283.12, "PBEsol": 283.11}, "shifts": [{"from": "free GaMe3's C bonded to 3 H and Ga", "eV": {"r²SCAN": -1.49, "RPBE": -1.57, "PBEsol": -1.39}, "initial-state_part_in_r²SCAN_eV": 0.99, "final-state_part_in_r²SCAN_eV": -2.48}], "in_r²SCAN": {"bader_charge_without_and_with_the_hole_e": [-0.42, -1.2], "species'_gain_of_bader_electrons_with_the_hole": 0.61, "range_of_the_like_atoms'_initial-state_shifts_from_this_one_eV": [0.0, 0.06], "correction_for_the_hole's_images_already_included_eV": -0.08}}, {"line": "Ru 3d5/2", "atom": "Ru4", "which_is": "surface Ru bonded to 9 Ru, and to Ga of the species", "atoms_like_it_with_itself": 3, "bond_lengths_ang": {"Ru": "2.58 to 2.74", "species Ga": [2.57]}, "height_over_the_clean_face's_outermost_heavy_atom_ang": 0.0, "binding_energy_eV": {"r²SCAN": 279.66, "RPBE": 279.66, "PBEsol": 279.69}, "shifts": [{"from": "the substrate's own line", "eV": {"r²SCAN": -0.33, "RPBE": -0.33, "PBEsol": -0.31}, "initial-state_part_in_r²SCAN_eV": -0.28, "final-state_part_in_r²SCAN_eV": -0.05}], "in_r²SCAN": {"bader_charge_without_and_with_the_hole_e": [-0.1, -0.36], "range_of_the_like_atoms'_initial-state_shifts_from_this_one_eV": [-0.04, 0.02], "correction_for_the_hole's_images_already_included_eV": 0.0}}, {"line": "Ru 3d5/2", "atom": "Ru5", "which_is": "surface Ru bonded to 9 Ru, and to C of the species", "atoms_like_it_with_itself": 3, "bond_lengths_ang": {"Ru": "2.59 to 2.73", "species C": [2.28]}, "height_over_the_clean_face's_outermost_heavy_atom_ang": 0.0, "binding_energy_eV": {"r²SCAN": 279.78, "RPBE": 279.79, "PBEsol": 279.81}, "shifts": [{"from": "the substrate's own line", "eV": {"r²SCAN": -0.21, "RPBE": -0.2, "PBEsol": -0.18}, "initial-state_part_in_r²SCAN_eV": -0.16, "final-state_part_in_r²SCAN_eV": -0.05}], "in_r²SCAN": {"bader_charge_without_and_with_the_hole_e": [0.06, -0.22], "correction_for_the_hole's_images_already_included_eV": 0.0}}], "agreement_of_the_functionals": {"shifts_whose_sign_they_agree_on": 5, "shifts_whose_sign_they_disagree_on": 0, "their_mean_span": "0.14 eV, or 16% of the shifts' mean size"}, "clean_face's_top_atoms'_binding_energies_in_r²SCAN_eV": ["Ru bonded to 9 Ru, 0.0 Å deep: 279.65", "Ru bonded to 12 Ru, 2.0 Å deep: 280.16"], "structure": {"about": "In Å, with z along the outward normal. The atoms with lines are numbered, and the rest of the species and the slab's nearest atoms follow.", "cell_ang": [[10.788, 0.0, 0.0], [-5.394, 9.343, 0.0], [0.0, 0.0, 21.0]], "atoms": ["Ga1 0.00 0.00 0.00", "C2 0.00 4.25 -0.45", "C3 1.59 0.01 1.19", "Ru4 1.36 0.32 -2.16", "Ru5 1.32 4.99 -2.15", "H 0.00 3.24 0.01", "H -0.90 4.78 -0.04", "H 0.89 4.78 -0.04", "C -1.66 0.14 1.10", "H -1.53 1.00 1.77", "H -1.70 -0.78 1.69", "H -2.59 0.25 0.55", "H 1.53 0.90 1.82", "H 1.50 -0.88 1.82", "H 2.55 -0.01 0.67", "Ru -1.34 4.99 -2.16", "Ru -0.01 2.69 -2.14", "Ru 1.34 -1.23 -4.22", "Ru -1.38 0.32 -2.16", "Ru -0.01 1.10 -4.22", "Ru 1.35 3.44 -4.23", "Ru -0.01 5.78 -4.23", "Ru 2.69 1.12 -4.24", "Ru 2.70 5.78 -4.23", "Ru 2.69 -2.01 -2.18", "Ru 4.04 0.33 -2.19", "Ru -0.01 -2.01 -2.16", "Ru 2.72 2.65 -2.18", "Ru 2.69 7.33 -2.18", "Ru -0.01 7.38 -2.18", "Ru 4.05 5.00 -2.18", "Ru 1.33 9.67 -2.19", "Ru 2.65 12.00 -2.18"]}, "run_times": ["the ground state of a slab in VASP, in PBEsol and then RPBE and then r²SCAN (77 atoms): 1,720 s on 16 vCPUs (AMD EPYC).", "a core hole of a slab in VASP, in PBEsol and then RPBE and then r²SCAN, 5 runs (77 atoms): 1,154 to 2,054 s each on 16 vCPUs (AMD EPYC, Intel Xeon)."]}